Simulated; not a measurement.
{"formula": "KBaTaS4", "space_group": "P2_1/m", "property": "refractive index and optical absorption", "method": {"name": "r²SCAN+rVV10 by independent particles, moved to HSE06's gap, without excitons, local fields, phonons or spin–orbit coupling", "program": "dft", "known_error": "In our tests on 54 crystals with direct gaps over 1.2 eV, it missed the refractive index measured below the gap by 3% on average, while Abbe numbers were about a quarter too high, and absorption near the edge was often only half the measured."}, "notes": ["The onsets share the error of HSE06's gap. In our tests on 150 semiconductors to which it gave 1 to 4 eV, HSE06 missed the measured gap by 0.3 eV on average, and was up to about 1 eV too narrow in ionic ones.", "The remaining notes are on the crystal's structure and ground state.", "The gap in r²SCAN+rVV10 is typically 20 to 30% too narrow, by our tests."], "caution": "The crystal's structure or ground state is in some doubt; see the notes after the results.", "values": {"refractive_index_at_long_wavelengths": 2.15, "electronic_permittivity": 4.61, "refractive_index_at_589_nm": 2.25, "refractive_index_at_589_nm_by_polarisation": {"perpendicular to the ab plane": 2.21, "along b": 2.26, "along a": 2.29}, "birefringence_at_long_wavelengths": 0.063, "birefringence_at_589_nm": 0.075, "abbe_number": 14, "onset_of_direct_absorption_at_1_per_μm_eV": 3.75, "onset_above_band_gap_eV": 0.27, "onset_of_direct_absorption_at_10_per_μm_eV": 3.93, "direct_absorption_at_589_nm_per_μm": 0, "efficiency_of_an_ideal_solar_cell_0.5_μm_thick_by_direct_absorption_percent": 0.5}, "structure": {"cell": {"a": 7.168, "b": 6.889, "c": 8.779, "beta": 107.77}, "sites": [["K", "2e", 0.2077, 0.25, 0.4278], ["Ba", "2e", 0.2717, 0.25, 0.9485], ["Ta", "2e", 0.7057, 0.25, 0.7909], ["S", "2e", 0.8785, 0.25, 0.0563], ["S", "2e", 0.9086, 0.25, 0.637], ["S", "4f", 0.4993, 0.0081, 0.2581]], "relaxed_in": "r²SCAN+rVV10", "starting_structure": "a calculated one from the Alexandria database"}, "ground_state": {"method": "r²SCAN+rVV10", "program": "dft", "energy_above_hull_meV_per_atom": 16, "magnetic_order": "none"}, "notes_on_the_results": {"notes": ["Every transition is moved up by 0.62 eV, which makes the least direct gap 3.48 eV, as in HSE06. That is also its band gap, to within 0.02 eV.", "The transition across r²SCAN+rVV10's least direct gap, at Γ, is forbidden or nearly so: its Kane energy 2|p|²/m is under 0.01 eV. The first transition at that point whose mean Kane energy is 1 eV or more lies 0.45 eV higher.", "Some polarisation reaches 1 per μm at 3.72 eV, and at 3.93 eV all of them do, a spread of 0.21 eV. The first polarisation lies along b and the last at 36° from a, 90° apart.", "Up to 10 eV, the mean ε₂, smoothed by 0.1 eV, has peaks of 6.5 at 4.5 eV, 5.9 at 5.3 eV and 5.2 at 7.6 eV.", "The remaining notes are on the crystal's structure and ground state.", "The crystal lies 16 meV per atom above another structure of this formula, one built by analogy with a form of RbBaTaS₄, in space group Pnma."]}, "run_times": {"this_property": ["HSE06 single point with band energies (14 atoms, 24 k-points, bands at 6 k-points): 22 s on 16 vCPUs (Intel Xeon).", "r²SCAN+rVV10 single point with independent-particle optics (14 atoms, 40 k-points, 149 bands, k·p interpolation between the k-points): 1.8 min on 4 vCPUs (Intel Xeon).", "r²SCAN+rVV10 single point with independent-particle optics (14 atoms, 40 k-points, 1 k-point for the optics, 51 empty bands): 52 s on 4 vCPUs (Intel Xeon).", "Together these used 17 vCPU-minutes."]}}